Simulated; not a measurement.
{"formula": "MnFe2(PO4)3", "space_group": "Pm", "property": "effective masses", "method": {"name": "r²SCAN+U without spin–orbit coupling or phonons, as the bare bands' conductivity masses, averaged over each edge's carriers at 300 K", "program": "The DFT code and BoltzTraP2 26.3.1"}, "notes": ["A carrier's mass is the harmonic mean over directions.", "The distance to the next band is the least at one k-point, among the states within 0.1 eV of the edge.", "The moments are held in their order, which a real crystal may have lost at 300 K. Another order, even of nearly the same energy, can halve or double a heavy mass.", "Values are capped at 50 mₑ. A heavier mass is only rough, and the interpolation's noise can make it far too light.", "The calculated cell is nearly 6 copies of a smaller one. That folds the bands, so the next band can be the same one, brought from another wavevector.", "These masses can depend strongly on the U, and with the same U two codes differed by a quarter in one of our tests. Real carriers in such a crystal may hop as small polarons, which are left out.", "The remaining notes are on the crystal's structure and ground state.", "In our tests on oxides, the gap in r²SCAN with a U missed measured ones by 0.5 eV on average, and was about as often too wide as too narrow.", "r²SCAN+U can choose the wrong magnetic order, or give one to a crystal that really has none."], "caution": "Some of these results are doubtful; see the notes after them.", "structure": {"cell": {"a": 4.801, "b": 17.541, "c": 9.78, "beta": 90.37}, "sites": [["Mn", "1a", 0.0014, 0, 0.0006], ["Mn", "1a", 0.3496, 0, 0.4998], ["Mn", "2c", 0.3514, 0.3334, 0.4982], ["Fe", "1b", 0.4742, 0.5, 0.942], ["Fe", "1b", 0.87, 0.5, 0.4397], ["Fe", "2c", 0.4771, 0.1667, 0.9414], ["Fe", "2c", 0.869, 0.1672, 0.4396], ["Fe", "2c", 0.9747, 0.3336, 0.9907], ["P", "1a", 0.5223, 0, 0.8149], ["P", "1a", 0.8264, 0, 0.3135], ["P", "1b", 0.0301, 0.5, 0.1226], ["P", "1b", 0.3226, 0.5, 0.6232], ["P", "2c", 0.0308, 0.1682, 0.1235], ["P", "2c", 0.321, 0.1667, 0.6233], ["P", "2c", 0.5234, 0.3335, 0.8089], ["P", "2c", 0.8228, 0.3337, 0.3138], ["O", "1a", 0.1426, 0, 0.3382], ["O", "1a", 0.2066, 0, 0.8395], ["O", "1a", 0.5694, 0, 0.6605], ["O", "1a", 0.779, 0, 0.1586], ["O", "1b", 0.0929, 0.5, 0.2742], ["O", "1b", 0.2619, 0.5, 0.775], ["O", "1b", 0.6324, 0.5, 0.5984], ["O", "1b", 0.7189, 0.5, 0.0969], ["O", "2c", 0.0936, 0.1682, 0.2752], ["O", "2c", 0.139, 0.3336, 0.3389], ["O", "2c", 0.1768, 0.2358, 0.0476], ["O", "2c", 0.1698, 0.099, 0.5494], ["O", "2c", 0.1703, 0.2344, 0.5494], ["O", "2c", 0.1758, 0.4319, 0.0473], ["O", "2c", 0.1715, 0.4323, 0.5496], ["O", "2c", 0.1792, 0.1, 0.0499], ["O", "2c", 0.2128, 0.3336, 0.833], ["O", "2c", 0.2604, 0.167, 0.775], ["O", "2c", 0.582, 0.3333, 0.6557], ["O", "2c", 0.6307, 0.1664, 0.5977], ["O", "2c", 0.6673, 0.0688, 0.8852], ["O", "2c", 0.6732, 0.2656, 0.8827], ["O", "2c", 0.6728, 0.4014, 0.8828], ["O", "2c", 0.6822, 0.0688, 0.383], ["O", "2c", 0.6794, 0.265, 0.3847], ["O", "2c", 0.68, 0.4026, 0.3844], ["O", "2c", 0.7199, 0.1677, 0.0978], ["O", "2c", 0.7741, 0.3337, 0.1603]], "relaxed_in": "r²SCAN+U (U = 1.7 eV on Mn and 2.5 eV on Fe)", "starting_structure": "a calculated one from the Materials Project"}, "values": {"electron_mass_mₑ": 3.7, "electron_masses_by_direction_mₑ": {"along b": 1.4, "along a": 10, "along c": "over 50"}, "electron_density_of_states_mass_mₑ": 3.7, "effective_density_of_conduction_states_at_300_K_per_cm3": 1.8e+20, "distance_to_the_next_conduction_band_of_its_spin_eV": 0.02, "hole_mass_mₑ": 1.7, "hole_masses_by_direction_mₑ": {"along b": 0.65, "along a": 5.8, "along c": "over 50"}, "hole_density_of_states_mass_mₑ": 2.5, "effective_density_of_valence_states_at_300_K_per_cm3": 9.9e+19, "distance_to_the_next_valence_band_of_its_spin_eV": 0.12}, "ground_state": {"method": "r²SCAN+U", "program": "dft", "energy_above_hull_meV_per_atom": 8, "magnetic_order": "antiferromagnetic"}, "notes_on_the_results": {"notes": ["Electrons: 1.43 mₑ along b, 10.1 along a and over 8200 along c, with a harmonic mean of 3.75. Their density-of-states mass, with all bands and valleys, is 3.65 mₑ. At the edge's own wavevector, the next band of its spin lies 0.08 eV higher. Among the states within 0.1 eV of the edge, that vertical distance falls to about 0.02 eV.", "Holes: 0.65 mₑ along b, 5.83 along a and over 3900 along c, with a harmonic mean of 1.74. Their density-of-states mass, with all bands and valleys, is 2.50 mₑ. At the edge's own wavevector, the next band of its spin lies 0.28 eV lower. Among the states within 0.1 eV of the edge, that vertical distance falls to about 0.12 eV.", "The gap of these bands, 1.51 eV, is well under HSE06's, 2.90, but HSE06 can overstate the gaps of such compounds, so either may be the nearer."], "on_the_method": {"known_error": "We have no test on magnets or on bands as narrow as its electrons', whose masses depend strongly on the functional and the U, and whose real carriers often hop as small polarons."}}, "run_times": {"this_property": ["r²SCAN+U single point with band energies, 14 runs (144 atoms, 28 k-points, spin-polarised): from 3.2 min (bands at 1 k-point) to 51 min (bands at 104 k-points) on 16 vCPUs, summing to 4.1 h.", "BoltzTraP2, band interpolation and Boltzmann transport (144 atoms, 22 bands, 457 irreducible k-points): 13 s on 4 vCPUs (AMD EPYC).", "Together these used 66 vCPU-hours."]}}